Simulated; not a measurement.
{"formula": "Ho7Au2Te2", "space_group": "C2/m", "property": "magnetic ground state among collinear orders", "method": {"name": "r²SCAN", "program": "our DFT code", "known_error": "On metals with no moment on V to Ni or in an f shell in our tests, it told rightly whether a magnet has a net moment or is an antiferromagnet in 4 of 7, gave moments to 7 of 18 that have no magnetic order, and made weak magnets' moments several times too large. Its competing phases and elements may have used any of our builds. Put on one zero, their energies agreed within 0.13 meV per atom in nine of ten, but about one magnetic run in fifty ended in another state."}, "notes": ["The moments are spins alone, and a site's is that within a sphere whose radius is about 0.4 of its atom's shortest bond.", "A label such as Ho2 counts that element's sites, in the structure's order.", "The values with spin–orbit coupling rest on a further run, with no atom moved and the spins started along c. All the others leave it out. That run, and the one without it on the same k-points, are VASP's in r²SCAN, since our DFT code can't add it with our PAW files that hold 4f electrons in the core. VASP's hold them there too.", "The polarisation is averaged over about 0.1 eV.", "Ho is calculated as trivalent, with its 4f electrons held in the core, so their moment and levels are left out. Its PAW file is pslibrary's, regenerated with an added f projector that was set by agreement with VASP.", "The ground state's values with spin–orbit coupling are our DFT code's without it, plus the changes that VASP finds in r²SCAN, since our DFT code can't add it with our PAW files that hold 4f electrons in the core.", "r²SCAN can give a metal moments that are too large, or that the real one lacks, and can choose the wrong order."], "caution": "Some of these results are doubtful; see the notes after them.", "structure": {"cell": {"a": 18.055, "b": 4.002, "c": 17.096, "beta": 104.32}, "sites": [["Ho", "2a", 0, 0, 0], ["Ho", "2d", 0, 0.5, 0.5], ["Ho", "4i", 0.0004, 0, 0.3328], ["Ho", "4i", 0.1745, 0, 0.5288], ["Ho", "4i", 0.1899, 0, 0.3203], ["Ho", "4i", 0.2211, 0, 0.8068], ["Ho", "4i", 0.3378, 0, 0.0175], ["Ho", "4i", 0.4266, 0, 0.8293], ["Au", "4i", 0.1693, 0, 0.1126], ["Au", "4i", 0.3838, 0, 0.602], ["Te", "4i", 0.0665, 0, 0.8511], ["Te", "4i", 0.3653, 0, 0.3386]], "relaxed_in": "r²SCAN", "starting_structure": "a measured one from the Crystallography Open Database"}, "values": {"magnetic_order_without_4f_moments": "ferromagnetic", "kind_of_order_is_decided_in_this_method": false, "net_moment_without_4f_moments_μB_per_formula_unit": 1.02, "magnetisation_without_4f_moments_T": 0.04, "site_moments_without_4f_moments_μB": {"Ho2": -0.07, "Ho4": 0.12, "Ho5": 0.17, "Ho6": 0.06, "Ho7": -0.08, "Ho8": 0.08}, "spin_polarisation_at_fermi_level_percent_without_4f_moments": 8, "with_spin_orbit": {"sizes_of_spin_moments_without_4f_moments_μB": {"Ho": {"from": 0.01, "to": 0.16}}, "net_spin_moment_without_4f_moments_μB_per_formula_unit": 1.04}, "without_it_on_the_same_k_points": {"sizes_of_spin_moments_without_4f_moments_μB": {"Ho": {"from": 0.01, "to": 0.16}}, "net_spin_moment_without_4f_moments_μB_per_formula_unit": 1.02}, "list_of_orders": [{"order": "parallel spins", "energy_meV_per_magnetic_atom": 0}, {"order": "spins opposed in all of the Ho5–Ho5 pairs at 9.25 Å and none at 11.39 Å", "energy_meV_per_magnetic_atom": 2.3}, {"order": "spins opposed in all of the Ho5–Ho5 pairs at 9.25 Å and all at 11.39 Å", "energy_meV_per_magnetic_atom": 3.4}, {"order": "spins opposed in none of the Ho5–Ho5 pairs at 9.25 Å and all at 11.39 Å", "energy_meV_per_magnetic_atom": 5.6}]}, "ground_state": {"method": "r²SCAN", "program": "our DFT code", "energy_above_hull_meV_per_atom": 0}, "notes_on_the_results": {"notes": ["By their coarse meshes of k-points, the list's energies can be several meV off.", "Its only moments lie outside the 4f shells of Ho. The real crystal's order would be set by the 4f moments, which are left out.", "The magnetic order is undecided, since the lowest states are too close to rank with confidence. One of them has a net moment of 0.2 μB per formula unit, and the values are for another.", "This is the lowest state found from 12 collinear starts. The list's distances and energies, per magnetic atom, are from rougher runs with fewer k-points, on the structure relaxed from parallel spins. With the two compared states relaxed and with the full k-points, the best other state lies 2.3 meV per magnetic atom higher. Most of the moment lies outside the spheres of the atoms that count as magnetic, so these energies aren't couplings between those atoms' spins. The list leaves out further states, from +9.4 up. The atoms that count as magnetic here are 2/7 of the Ho."]}}